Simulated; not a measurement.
{"formula": "AlN", "space_group": "P6_3mc", "property": "the electronic and static permittivities, Born charges and optical vibrations at Γ", "method": {"name": "a repeat of the dielectric response, starting from the crystal as relaxed in r²SCAN", "program": "VASP 6.6.1", "run_in": "r²SCAN", "the_first_calculation_was_run_in": "r²SCAN", "as_run": ["VASP calculated the response to a field from finite fields, and the vibrations at Γ from displacements in r²SCAN, for the crystal as our DFT code relaxed it."], "by_quantity": ["birefringence: r²SCAN, of the electrons alone, at long wavelengths; in size", "refractive index: r²SCAN, of the electrons alone, at long wavelengths"], "the_first_calculation_in_general": "Perturbation theory gives the electronic permittivity and, except in most magnets, the Born charges. Where it can't take the ground state's functional, another stands in. Harmonic vibrations give the ions' part. Against measurements, r²SCAN's electronic permittivity was typically 5% off (HSE06's 2%), at worst 31% high or 66% low, and the top frequency 3%. Across 120 crystals, r²SCAN's static permittivity was typically 4% off below 20, and 21% above. Our DFT code gives the electrons' response and force constants. A repeat uses VASP. Our own scripts take slopes where runs give only forces or Berry phases, impose symmetry and sum rules, find the modes, and apply Gonze and Lee's formulas.", "caveats": ["VASP's response to a field is on a fixed k-mesh, and unlike our DFT code's has no test of its own error."]}, "notes": ["VASP calculated the response to a field from finite fields, and the vibrations at Γ from displacements in r²SCAN, for the crystal as our DFT code relaxed it.", "VASP's response to a field is on a fixed k-mesh, and unlike our DFT code's has no test of its own error. We set its finite fields up to 2.5 times as strong as those from which VASP warns of tunnelling."], "values": {"electronic_permittivity": 4.18, "static_permittivity": 8.1, "refractive_index": 2.045, "birefringence": 0.049, "lowest_optical_vibration_at_Γ_in_cm⁻¹": 250, "highest_vibration_at_Γ_without_the_longitudinal_shift_in_cm⁻¹": 743, "highest_vibration_at_Γ_with_the_longitudinal_shift_in_cm⁻¹": 924}, "structure": {"cell": {"a": 3.107, "c": 4.978}, "sites": [["Al", "2b", "1/3", "2/3", 0], ["N", "2b", "1/3", "2/3", 0.3816]], "relaxed_in": "r²SCAN", "starting_structure": "a measured one from the Crystallography Open Database"}, "notes_on_the_results": {"notes": ["Electronic permittivity ε∞, with the ions held: 4.12 in the plane of a and b and 4.32 along c, with a mean of 4.18. Well below the gap and above the vibrations, the mean gives a refractive index of 2.045, and the birefringence is 0.049, with the higher index for a field along c.", "Born charges in e, as means over directions: Al +2.56, N −2.56. For a shift and a field along c they are +2.66 and −2.66.", "Static permittivity, with the ions free and the cell held: 7.61 in the plane of a and b and 8.94 along c, with a mean of 8.06. Of the 3.87 that the ions add to the mean, 2.33 comes from the vibration at 680 cm⁻¹ (kinetic energy 66% N and 34% Al) and 1.54 from that at 627 cm⁻¹ (66% N and 34% Al). The polar vibrations' mean frequency, weighted by what each adds and taken over inverse squares, is 657 cm⁻¹.", "Optical vibrations at Γ, without the longitudinal shift, in cm⁻¹: 250 (×2), 560, 627*, 667 (×2), 680* (×2), 743. Those marked * are infrared-active. The lowest one's kinetic energy is 71% Al and 29% N, and the highest one's 100% N. With the field that a long polar wave brings, the highest frequency in any direction is 924 cm⁻¹, and that vibration's kinetic energy is 66% N and 34% Al."]}, "run_times": {"this_calculation": ["VASP, r²SCAN finite-field permittivity and Born charges with their ground state (4 atoms, 144 k-points): 4.8 min on 16 vCPUs (AMD EPYC).", "VASP, r²SCAN forces in one displaced cell for Γ phonons, 4 runs (4 atoms, 320 k-points): 18 to 25 s each on 16 vCPUs, summing to 82 s.", "Together these used 99 vCPU-minutes."]}}